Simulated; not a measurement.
{"formula": "Na2(H6TeO6)(SO4)", "space_group": "Cc", "property": "Bader charges", "method": {"name": "r²SCAN, with Bader's analysis of the density", "program": "our DFT code", "known_error": "In our tests on over 100 crystals, our DFT code's and VASP's mean charges of an element differed by 0.01 e in the median, and by about 0.3 e at most, in perchlorates, where our DFT code's match a calculation with all the electrons."}, "notes": ["Sites are numbered by element in the order of the structure's list, and are given only where an element's atoms differ by 0.05 e or more.", "A Bader charge is not an oxidation state: in a salt it's usually smaller, and in an alloy it also counts how the atoms share the space.", "Our own script averages the atoms' charges, and gives any maximum of the density on a bond between two like atoms of a non-metal or metalloid to those atoms.", "The values leave out spin–orbit coupling.", "The remaining notes are on the crystal's structure and ground state.", "The gap in r²SCAN is typically 20 to 30% too narrow, by our tests."], "structure": {"cell": {"a": 5.451, "b": 10.234, "c": 15.249, "beta": 94.36}, "sites": [["Na", "4a", 0, 0.0781, 0], ["Na", "4a", 0.1205, 0.243, 0.1905], ["H", "4a", 0.0002, 0.2925, 0.3793], ["H", "4a", 0.1209, 0.0378, 0.6952], ["H", "4a", 0.1289, 0.2675, 0.8046], ["H", "4a", 0.1412, 0.4534, 0.6675], ["H", "4a", 0.2833, 0.1152, 0.435], ["H", "4a", 0.4053, 0.4949, 0.8241], ["Te", "4a", 0.4607, 0.0074, 0.3094], ["S", "4a", 0.0741, 0.2446, 0.5619], ["O", "4a", 0.0824, 0.1073, 0.5914], ["O", "4a", 0.0966, 0.4671, 0.2003], ["O", "4a", 0.1339, 0.0169, 0.2491], ["O", "4a", 0.1578, 0.2517, 0.4705], ["O", "4a", 0.2531, 0.3249, 0.6179], ["O", "4a", 0.2846, 0.4913, 0.8692], ["O", "4a", 0.3251, 0.2019, 0.0644], ["O", "4a", 0.3208, 0.0234, 0.4193], ["O", "4a", 0.4226, 0.18, 0.8207], ["O", "4a", 0.4649, 0.1944, 0.2915]], "relaxed_in": "r²SCAN", "starting_structure": "a calculated one from the Materials Project"}, "values": {"mean_charges_e": {"Na": 0.9, "H": 0.65, "Te": 3.49, "S": 4.07, "O": -1.33}, "charges_of_unlike_sites_e": {"O1": -1.44, "O2": -1.25, "O3": -1.26, "O4": -1.43, "O5": -1.45, "O6": -1.24, "O7": -1.46, "O8": -1.24, "O9": -1.26, "O10": -1.25}, "mean_basin_volumes_Å3": {"Na": 8.7, "H": 1.6, "Te": 8.5, "S": 3.6, "O": 16.7}}, "ground_state": {"method": "r²SCAN", "program": "our DFT code", "energy_above_hull_meV_per_atom": 0, "magnetic_order": "none"}, "notes_on_the_results": {"notes": ["The basins leave out 3% of the cell, where the density is under 0.001 electrons per bohr³."]}, "run_times": {"this_property": ["Our DFT code, r²SCAN single point with Bader charges (40 atoms, 96 k-points): 33 s on 16 vCPUs (AMD EPYC)."]}}